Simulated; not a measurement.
{"formula": "RhPtZn3Sn2", "space_group": "P6_3/mmc", "property": "optical response and colour of a metal", "method": {"name": "r²SCAN", "program": "dft", "known_error": "In our tests on 21 metals, its reflectance near 633 nm missed the measured one by 4 percentage points in the median, but by 19 to 28 in copper, TiN and AuAl₂, and in an earlier test by 38 in VN."}, "notes": ["The spectrum is that of independent particles, without local fields or spin–orbit coupling. The free electrons' damping isn't calculated, but taken as 0.1 eV. The transitions between bands are smeared by 0.1 eV, and their lifetimes, which would smooth peaks and dips, are left out.", "A reflectance is a flat surface's at normal incidence, and the colour is that of its mirror reflection in daylight. They and ε are means over polarisations. The film is free-standing and has that mean ε, and the sunlight is AM1.5G. The sphere is far smaller than the wavelength, and a value for a range is a mean over photon energy.", "The lowest plasmon is taken as the first energy at which ε₁ rises through zero with an ε₂ under 2, or under 5 if that zero is sharp. The strongest peak of energy loss can lie far higher. Over 8 eV ε₁ often grazes zero, so the plasmon can be many eV wide, and another zero could have counted. Its energy hasn't been tested against measurement."], "values": {"unscreened_plasma_energy_of_free_electrons_eV": 5.51, "least_unscreened_plasma_energy_over_polarisations_eV": 4.41, "polarisation_of_plasmon_and_onset": "across c", "lowest_plasmon_eV": 13.92, "interband_onset_eV": null, "reflectance_percent": {"450 nm": 50, "550 nm": 48, "633 nm": 52, "650 nm": 52}, "permittivity_at_633_nm": {"ε1": -2.2, "ε2": 15}, "interband_ε2": {"0.5 eV": 56, "0.75 eV": 44, "1 eV": 29, "1.25 eV": 17, "1.5 eV": 11, "2 eV": 14, "3 eV": 12, "5 eV": 7.9}, "plasmonic_quality_−ε1/ε2_at_633_nm": 0.15, "colour_CIELAB": {"L*": 75, "a*": 3, "b*": -1, "C*": 3}, "sunlight_absorbed_by_an_opaque_piece_percent": 38, "daylight_through_a_10_nm_film_percent": 31, "width_of_hyperbolic_range_eV": 0.0, "absorption_of_a_small_sphere_in_water_um2_per_um3": {"400 to 700 nm": 18, "700 to 1350 nm": 6.6}, "mean_interband_ε2_from_800_to_2500_nm": 29}, "structure": {"cell": {"a": 4.285, "c": 15.635}, "sites": [["Rh", "2c", "1/3", "2/3", 0.25], ["Pt", "2a", 0, 0, 0], ["Zn", "2d", "1/3", "2/3", 0.75], ["Zn", "4e", 0, 0, 0.1697], ["Sn", "4f", "1/3", "2/3", 0.0762]], "relaxed_in": "r²SCAN", "starting_structure": "a calculated one, made by putting other elements into a structure from the Materials Project or the Crystallography Open Database and relaxing it with the learned potential PET-OMat"}, "ground_state": {"method": "r²SCAN", "program": "dft", "energy_above_hull_meV_per_atom": 10, "magnetic_order": "none"}, "notes_on_the_results": {"notes": ["The free electrons' plasma energy is 5.51 eV (6.0 across c and 4.4 along c). The plasmon is given for light polarised across c, where the crystal conducts best. That polarisation's ε₁ first rises through zero at 2.33 eV, but with an ε₂ of 14 that is too damped to count as a plasmon. The lowest zero that is sharp, or has little loss, is the plasmon at 13.92 eV.", "Up to 8 eV, the mean ε₂ of the transitions between bands has a local peak of 15 at 2.6 eV. For light polarised across c, the ε₂ of the transitions between bands is already over 1 at 0.3 eV, the lowest energy that is looked at, so no onset is given. A clear window, in which it stays under 1 just above the plasmon, is looked for only where the plasmon lies under 5 eV.", "At 633 nm, depending on the polarisation, it reflects 51% across c and 53% along c, a contrast of 2 points.", "The absorption of a small sphere of it in water has no strong, clear peak between 0.5 and 5 eV, but rises to 64 μm² per μm³ by 5 eV. The sphere's plasmon needs ε₁ near −3.5 and a small ε₂.", "From 2.98 eV to 3.85 eV, ε₁ is negative for one polarisation and positive for another, and that is the widest of several such stretches. But to count as hyperbolic it has to be larger in size than ε₂ in both, and no such range is 0.05 eV wide. Within that stretch it comes nearest at 3.40 eV, where ε is −3.6 + 9.8i across c and 3.9 + 11i along c."]}, "run_times": {"this_property": ["r²SCAN single point with independent-particle optics (14 atoms, 300 k-points, 195 bands, k·p interpolation between the k-points): 1.8 min on 4 vCPUs (AMD EPYC)."]}}